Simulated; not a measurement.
{"formula": "HgZnS2", "space_group": "P-4m2", "property": "point defect", "of": {"defect": "S vacancy"}, "method": {"name": "HSE06 supercell at one k-point, with the atoms held where r²SCAN left them after a search in PBEsol, and corrected for its size", "program": "VASP 6.6.1, with our DFT code for the band gap and the permittivities, and pydefect 0.10.1 for the correction", "known_error": "Seven anion vacancies' levels were 0.5 eV from measured ones on average."}, "notes": ["Charges from +2 to 0 were calculated, in a supercell of 48 atoms whose images lie 10.6 Å apart. There, at one mean-value k-point, away from Γ, VASP relaxed seven defect structures with PBEsol, and then, with r²SCAN, the best at each charge that the defect held. A relaxation stops, often at its first step in the second functional, once it is predicted to gain under 4 meV more in the first or 8 meV in the second, and that gain is counted. One that runs out of steps may have up to 50 meV left. The size correction (after Kumagai and Oba) uses a static permittivity of 11.9 to 17.4 by axis."], "caution": "Some of these results are doubtful; see the notes after them.", "values": {"host_band_gap_eV": 1.54, "stable_charges": [2, 0], "further_charges_may_be_stable": true, "transition_levels": [{"charges": "+2/0", "above_valence_band_eV": 0.84, "below_conduction_band_eV": 0.7}]}, "structure": {"cell": {"a": 3.963, "c": 5.744}, "sites": [["Hg", "1a", 0, 0, 0], ["Zn", "1c", 0.5, 0.5, 0.5], ["S", "2g", 0, 0.5, 0.28]], "relaxed_in": "r²SCAN", "starting_structure": "a calculated one from the Open Quantum Materials Database"}, "ground_state": {"method": "r²SCAN", "program": "our DFT code", "energy_above_hull_meV_per_atom": 34, "magnetic_order": "none"}, "notes_on_the_results": {"notes": ["VASP then ran HSE06 on three of the defect's structures and on the perfect cell, with the atoms held. Those are the states that were stable in r²SCAN or might become so, and the hybrid hasn't tested any other charge. The valence-band top is the perfect cell's highest level, moved by r²SCAN's step from its k-point to the true top, and the gap of 1.5 eV is HSE06's by our DFT code. These values leave out spin–orbit coupling, which narrows the ground state's gap by 0.02 eV.", "As the Fermi level rises through the gap, the defect's charge goes from +2 to 0. (+2/0) lies 0.84 eV above the valence-band top and 0.70 eV below the conduction-band bottom. It takes more than one electron at once (negative U), and there the charge +1 lies 0.67 eV higher by a hydrogen-like estimate. No negative state was found to be stable in the gap.", "Counting from the valence-band top, the study from r²SCAN's energies, in the same gap, has (+2/0) at 0.67 eV.", "At a charge of +2, its 2 nearest Zn (at first 2.35 Å away) move about 0.65 Å outwards, and its 2 nearest Hg (at first 2.55 Å away) move about 0.55 Å outwards. At a charge of 0, its 2 nearest Zn (at first 2.35 Å away) move about 0.55 Å outwards, and its 2 nearest Hg (at first 2.55 Å away) move about 0.75 Å inwards.", "No run was made at a negative charge, since the search stops where PBEsol shows no level of the defect's own for more electrons, so such a state isn't ruled out.", "The remaining notes are on the crystal's structure and ground state.", "Learned potentials relaxed some other structures of this formula and put them higher, and DFT didn't calculate them, so one may still be lower.", "Without spin–orbit coupling, a narrow gap in r²SCAN of a compound of Sb, Te, Hg or Tl can be too wide as well as too narrow."]}, "run_times": {"this_property": ["Our DFT code, r²SCAN single point (4 atoms, 96 k-points): 6 s on 4 vCPUs (AMD EPYC).", "Our DFT code, HSE06 single point with band energies (4 atoms, 245 k-points, bands at 2 k-points): 23 s on 16 vCPUs (AMD EPYC).", "Our DFT code, r²SCAN single point with band energies (4 atoms, 216 k-points, bands at 4 k-points): 6 s on 4 vCPUs (AMD EPYC).", "Our DFT code, r²SCAN DFPT Γ-point phonons, permittivity and Born charges with their ground state (4 atoms, 256 k-points, 864-point k-mesh for the density and further k-points of its own for the field's response): 69 s on 4 vCPUs (AMD EPYC).", "pydefect, finite-size charge corrections, 10 runs: 2 to 4 s each on 4 vCPUs (AMD EPYC), summing to 22 s.", "Its runs, timed or not, include those on the perfect crystal, and the semilocal search for the defect's structures."]}}